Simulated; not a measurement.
{"formula": "Ir2FeAl", "space_group": "Fm-3m", "property": "Bader charges", "method": {"name": "r²SCAN, with Bader's analysis of the density", "program": "our DFT code", "known_error": "In our tests on over 100 crystals, our DFT code's and VASP's mean charges of an element differed by 0.01 e in the median, and by about 0.3 e at most, in perchlorates, where our DFT code's match a calculation with all the electrons."}, "notes": ["A Bader charge is not an oxidation state: in a salt it's usually smaller, and in an alloy it also counts how the atoms share the space.", "Our own script averages the atoms' charges, and gives any maximum of the density on a bond between two like atoms of a non-metal or metalloid to those atoms.", "Electrons between the atoms, as in an electride, count as an atom's unless the density has a maximum there.", "The values leave out spin–orbit coupling.", "The remaining notes are on the crystal's structure and ground state.", "r²SCAN puts the magnetic metals Cr, Fe and Co too low in energy beside many of their compounds, so one that has been made can seem unstable, most of all where that element is among its competing phases.", "r²SCAN can give a metal moments that are too large, or that the real one lacks, and can choose the wrong order."], "values": {"mean_charges_e": {"Ir": -1.56, "Fe": 0.88, "Al": 2.23}, "mean_basin_volumes_Å3": {"Ir": 20.3, "Fe": 9.1, "Al": 4.4}}, "structure": {"cell": {"a": 6.004}, "sites": [["Ir", "8c", 0.25, 0.25, 0.25], ["Fe", "4a", 0, 0, 0], ["Al", "4b", 0.5, 0.5, 0.5]], "relaxed_in": "r²SCAN", "starting_structure": "a calculated one from the Materials Project"}, "ground_state": {"method": "r²SCAN", "program": "our DFT code", "energy_above_hull_meV_per_atom": 20, "magnetic_order": "ferromagnetic"}, "notes_on_the_results": {"notes": ["The remaining notes are on the crystal's structure and ground state.", "The crystal lies 20 meV per atom above another structure of this formula, one from our own calculations in space group P4/mmm."]}, "run_times": {"this_property": ["Our DFT code, r²SCAN single point with Bader charges (4 atoms, 16×16×16 k-mesh, spin-polarised): 30 s on 4 vCPUs (AMD EPYC)."]}}